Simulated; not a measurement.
{"formula": "CuBS2", "space_group": "I-42d", "property": "barrier to an ion's migration", "of": {"ion": "Cu", "charge": 1, "mechanism": "interstitial", "path": "the easiest that leads in all three directions"}, "method": {"name": "r²SCAN in a supercell, on paths from nudged elastic bands in the learned potential PET-MAD", "program": "The DFT code, with UPET 0.3.1 and ASE 3.30 for the paths", "known_error": "For insulators' own interstitials we have compared only four barriers with measurements, and plain r²SCAN was 0.2 to 0.4 eV too low for F in three fluorites, and 0.06 for Ag in AgBr."}, "notes": ["The barrier is the least energy, above the lowest form of one isolated interstitial, at which the hops that were found join into one network in three directions. The energy to make the interstitial, its binding to other defects, and zero-point motion are left out.", "The supercell has 64 atoms and repeats every 10.0 Å, with the crystal's lattice held. The interstitial is made by adding Cu⁺, against a uniform background charge, so no polaron goes with it.", "The potential's own values, the hops' lengths, the neighbours at the saddle and the size corrections come from structures that the learned potential PET-MAD relaxed and DFT didn't. The potential was trained on r²SCAN, and has no notion of charge.", "Each energy has its own size correction, for the strain between the defect and its periodic copies, which the potential finds in a cell of 320 atoms.", "Fixed settings of the search for hops, unless a run says otherwise: BFGS relaxes the defect's forms to 0.015 eV/Å or for 150 steps, whichever comes first. A band starts with 5 to 9 images between its ends, and has springs of 1 eV/Å² and the improved tangent. FIRE moves it to 0.3 eV/Å or for 25 steps, and then, with its top image climbing and looser limits for the others, to 0.04 eV/Å or for 80 steps. A band that passes a resting place is split there. A top image that hasn't settled is then moved on its own, by BFGS. A hop is given up if its ends relax to other places, if over 0.12 eV/Å is left on its top image, or if an atom jumps over 2.2 Å between images. In a larger cell BFGS relaxes each form and saddle to 0.01 eV/Å or for 110 steps, with a saddle kept from moving along its band. Any band still running 120 minutes into the search is stopped, and so is any relaxation at 180 minutes.", "Fixed settings of DFT's correction of a hop: it takes up to 10 quasi-Newton steps, which start from the potential's force constants and move no atom over 0.2 Å. They end once the next is predicted to change the energy by under 0.02 eV, or 0.06 after the last that is allowed, and that change is added. A saddle whose first forces reach 0.15 eV/Å (rms) is also tested by a step off it, if any step is left.", "The remaining notes are on the crystal's structure and ground state.", "r²SCAN puts Cu's and Ag's filled d levels too high, so such a compound's gap is typically 0.6 to 1.1 eV too narrow, and can close."], "caution": "Some of these results are doubtful; see the notes after them.", "values": {"barrier_in_all_three_directions_eV": 0.1, "hops_calculated_in_DFT": [{"between": "form A and form A", "length_Å": 1.76, "saddle_above_the_lowest_form_eV": 0.08}, {"between": "form A and form C", "atoms_move_by_Å": [1.36, 0.92, 0.92], "saddle_above_the_lowest_form_eV": 0.09}, {"between": "form C and form C", "atoms_move_by_Å": [0.92, 0.92], "saddle_above_the_lowest_form_eV": 0.1}, {"between": "form A and form A", "atoms_move_by_Å": [1.36, 1.36, 1.21], "saddle_above_the_lowest_form_eV": 0.1}, {"between": "form A and form A", "atoms_move_by_Å": [1.19, 1.15, 1.15], "saddle_above_the_lowest_form_eV": 0.13}], "energy_above_the_lowest_form_eV": {"form A": 0.0, "form B": 0.07, "form C": 0.09}, "neighbours_of_the_ion_that_moves_farthest": {"at_the_limiting_saddle": "3 S at 2.11 to 2.33 Å, 1 more S at 2.85 Å and 5 B at 3.11 to 3.56 Å", "nearest_other_atom_there": "Cu at 2.28 Å", "nearest_S_there_had_they_not_moved": "1.95 to 2.31 Å", "nearest_S_when_it_is_on_its_lattice_site": "4 at 2.26 Å"}, "size_correction_in_the_barrier_eV": -0.01, "by_the_learned_potential_alone": {"barrier_in_all_three_directions_eV": 0.11, "energies_along_the_limiting_hop_without_size_correction_eV": [0.11, 0.13, 0.15, 0.15, 0.13, 0.12, 0.11], "limiting_hop_bows_by_Å": 0.0}}, "structure": {"cell": {"a": 4.988, "c": 9.041}, "sites": [["Cu", "4a", 0, 0, 0], ["B", "4b", 0, 0, 0.5], ["S", "8d", 0.303, 0.25, 0.125]], "relaxed_in": "r²SCAN", "starting_structure": "a calculated one from the Materials Project"}, "ground_state": {"method": "r²SCAN", "program": "dft", "energy_above_hull_meV_per_atom": 0, "magnetic_order": "none"}, "notes_on_the_results": {"notes": ["As the potential relaxes it, without DFT, the interstitial can rest in several forms. Form A is a pair of Cu atoms 2.28 Å apart, in place of one on a site of Cu. Form B, which is 0.01 eV higher, is at (0.50, 0.00, 0.56), with 4 S at 2.17 to 2.36 Å and 3 B at 2.63 to 2.88 Å. Form C, which is 0.09 eV higher, is a pair of Cu atoms 2.27 Å apart, in place of one on a site of Cu.", "For the lowest interstitial, the limiting saddle, the other forms and 3 of the other saddles, DFT's energy is that of a structure which the potential relaxed and DFT didn't, since DFT's forces on it were already small.", "On the potential's interstitial and saddle, r²SCAN found forces of 0.07 eV/Å (rms), so small that the energy to be gained by relaxing was only estimated.", "The easiest path, which crosses the crystal in the ab plane, takes 0.09 eV, by a calculation that rests partly on structures which only the potential relaxed.", "In the supercell the potential has 0.10 eV for the saddle that limits its own easiest path, and on the same structures, with no atom moved, a second potential, PET-OMat, has 0.13 eV.", "The search follows a limited number of forms and hops, and can miss a lower path. Of 17 candidate hops, 13 were followed to a saddle, and 3 of those proved to be several hops in a row."]}, "run_times": {"this_property": ["The learned potential PET-MAD, relaxations and nudged elastic bands for an interstitial's hops (65 atoms, at least 13 paths, minima and saddles relaxed again with 321 atoms): 12 min on 16 vCPUs (AMD EPYC).", "The learned potential PET-MAD, finite-difference Hessian to precondition DFT's steps, 8 runs (65 atoms): 33 to 82 s each on 4 vCPUs, summing to 6.4 min.", "r²SCAN single point, 9 runs (65 atoms, 1 k-point, charged cell): 18 to 56 s each on 4 vCPUs (AMD EPYC), summing to 4.1 min.", "Together these used 3.9 vCPU-hours."]}}